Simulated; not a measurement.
{"what": "Modifying a surface, as before an etch: O replaced by 2 Br, on a rearranged form of bare anatase TiO₂(001)", "coverage": "4 exchanges in the cell, which is 3.1 per nm², or 4/9 for each (1×1) cell of the unreconstructed face", "series": "The coverage changes, through 1, 2, 4, 7 and 9 in the cell.", "method": "Plane-wave PAW DFT in our DFT code, with a smooth cutoff centred on 570 eV, a Γ-centred 2×2 mesh, a dipole correction, and Gaussian smearing of 0.02 eV, extrapolated to zero. Slabs and gases were relaxed in r²SCAN+rVV10. RPBE, rev-vdW-DF2 and HSE06 are single points on the r²SCAN+rVV10 structures and lattice, and of those only rev-vdW-DF2 has dispersion. The cell keeps the untreated lattice, so a modified layer can be strained. Energies have no zero-point, thermal or spin–orbit terms, and none is a barrier. Each slab's energy had a search for lower electronic states, spin-polarised ones included (a lighter one in HSE06). Each gas is the lowest of a few shapes, in each functional's own lowest spin, which needn't be the measured ground state.", "starting_surface": "Ti₃₆O₇₂, over 128.3 Å². The slab was cut from the bulk crystal, with 4 trilayers, of which the lowest 2 are held. Its back is bare and relaxed. This slab is the plain cut, which leaves out any reconstruction of the real clean face. An adsorbate can open its strained Ti–O–Ti bridges. All that, and any count in its name, describes the surface as it was first made. A further search with nothing added, on learned potentials and then in DFT, found a rearranged form, which is the start here. Its energy against the first, in eV a cell, is -0.79 in r²SCAN+rVV10, -2.06 in RPBE and -0.95 in rev-vdW-DF2. Back bonds broken: 8 Ti–O. New ones: 3 Ti–O. Atoms other than H, N, O, S and halogens that lie over 1.2 Å from the first places that they best match: 2 Ti (up to 2.6 Å). Its top, from which heights count, lies 1.7 Å above the first form's. A real surface needn't have this form.", "search": "Basin hopping with short anneals, on the learned potentials PET-MAD-XS and PET-MAD-S (1.6), which have no spin, tried 7,772 structures, with the added atoms on the surface, in its bonds and beneath it. From the lowest, 200 more were tried on another learned potential. The lowest from a search that began on the surface as it was first made was a start and a candidate too. The lowest structures at a neighbouring coverage (after a further search) and with other added elements were also tried here, first on a learned potential. The surface's own atoms could move, but none was added or lost beyond the exchange, which fixes only the net composition. A structure didn't count if a molecule had come off, if two like added atoms had bonded, if one lay among the held atoms, or if it stood over 6 Å above the starting top. DFT calculated 21 of them and relaxed 12, with PET-MAD-S choosing the optimiser's steps. The lowest in this cell needn't be the real surface's form, nor one that it can reach.", "known_errors": "This surface's values haven't been checked against measurements. On elemental metals, r²SCAN+rVV10 overbound 14 measured adatoms by a mean 12% of their bonds (0.41 eV), and RPBE erred by 5%. Against nine measured enthalpies of reactions among main-group gases, the bare electronic energies were off by a mean 2% (0.16 eV) in r²SCAN+rVV10, 8% in RPBE, 5% in rev-vdW-DF2 and 2% in HSE06. Against four of tungsten's fluorides, which also lack spin–orbit coupling, r²SCAN+rVV10 overbound by a mean 7% (0.9 eV). Removal energies haven't been checked against measurements, and aren't etch rates. They can jump by several eV between coverages, with how well the hole heals. Of about 1,600 whose remaining atoms another calculation also reached, a fifth were over 10% lower with the rest in its lowest known form. RPBE's removal energies can be far below the others'. In one test each on Si, TiN and HfO₂, relaxing the slabs in RPBE at its own volume raised them by 1, 5 and 19% (up to 0.65 eV), which closed under a fifth of that difference. A second search, twice as hard and from another seed, ended over 0.05 eV a cell above or below the first in 3 of 78 plain overlayers, and in 33 of 76 rebuilt layers. Those 33 differed by a median 3% of the mean reaction energy (0.04 eV), and four by over 10%. On the same structures and one k-point, VASP differed from our DFT code by a mean 0.7% in both 173 reaction energies (0.01 eV) and 100 removal energies (0.03 eV). Lower structures can still have been missed. A rebuilt layer's shift of levels depends on the structure that its search ended in, which all the methods share. In 76 such layers a second search moved it by a mean 22% (0.24 eV) in r²SCAN+rVV10, and by up to 2 eV, with a change of sign. It moved 78 plain overlayers' shifts by a mean 4%, and seven of those by 0.05 to 0.5 eV.", "lowest_structure_in_r²SCAN+rVV10": "Back bonds broken in the cell, besides those of the atoms that were exchanged: 1. Added atoms that lie beneath a neighbour: 1. Atoms other than H, N, O, S and halogens that lie over 1.2 Å from the starting places that they best match: 2 Ti (up to 3.5 Å). New bonds among the surface's own atoms: 4 Ti–O.", "reaction_energies_eV (negative is downhill)": [{"reaction": "O(surface) + 2 HBr(g) → 2 Br(surface) + H₂O(g)", "mean_from_the_starting_surface": {"r²SCAN+rVV10": -1.65, "RPBE": -0.67, "rev-vdW-DF2": -1.38, "HSE06": -1.22}, "methods_on_its_sign": "they agree", "mean_from_2_to_4_in_the_cell": {"r²SCAN+rVV10": -1.01, "RPBE": -0.2, "rev-vdW-DF2": -0.84, "HSE06": -0.59}}, {"reaction": "O(surface) + Br₂(g) → 2 Br(surface) + 1/2 O₂(g)", "mean_from_the_starting_surface": {"r²SCAN+rVV10": -0.21, "RPBE": 0.74, "rev-vdW-DF2": 0.16, "HSE06": 0.31}, "methods_on_its_sign": "they disagree"}], "taking_off_an_atom": {"about": "The energy to take one atom of the surface into the gas, alone or with ligands from within 5 Å. PET-MAD-S ranked up to 12 unlike atoms that have enough within that reach, mostly with only their own and the nearest others, and DFT relaxed what the easiest of those left behind. That had no further search, so each value is an upper bound on its reaction's energy in this cell. A lone atom was taken from a modified site. Bonds and moves are net changes, since a like atom can drop into the hole. Only these products were tried.", "from_this_surface": [{"leaves_as": "TiBr₄(g)", "its_unpaired_electrons_in_r²SCAN+rVV10": 0, "energy_eV": {"r²SCAN+rVV10": 3.53, "RPBE": 0.43, "rev-vdW-DF2": 2.9, "HSE06": 2.02}, "methods_on_the_sign": "they agree", "bonds_cut": {"Ti–O": 3, "Ti–Br": 4}, "its_ligands": "It had 2 of its 4 ligands, and took 2 from other atoms.", "atoms_tried": 6, "largest_move_of_the_rest_Å": 1.99}]}, "the_modified_layer": {"about": "All in r²SCAN+rVV10, as means over each group. For the surface's own atoms, two numbers are the values before and after the modification. Bonds are judged by distance. A back bond joins two of the starting surface's atoms, other than H and terminal groups, and counts as broken once it's 25% longer or another atom has gone into it. ICOHP (more negative for a stronger covalent bond, and not a bond energy) and the bond order ICOBI come from our DFT code's own, still provisional projection, and compare only between bonds of the same elements. Bader's charges are left out where their basins are in doubt. Löwdin's depend on the projection, and show only trends.", "added_atoms": [{"atoms": "5 Br, bonded to 1 Ti", "height_over_those_Å": 1.65, "Bader_charge_e": -0.51, "Löwdin_charge_e": -0.26, "Br–Ti": {"length_Å": 2.394, "range_Å": [2.32, 2.47], "ICOHP_eV": -4.12, "ICOBI": 0.96}}, {"atoms": "2 Br, bonded to 2 Ti", "height_over_those_Å": 1.56, "Bader_charge_e": -0.56, "Löwdin_charge_e": -0.28, "Br–Ti": {"length_Å": 2.657, "range_Å": [2.48, 2.89], "ICOHP_eV": -2.4, "ICOBI": 0.49}}, {"atoms": "1 Br, bonded to 2 Ti, with at least one of those over 0.6 Å above it", "height_over_those_Å": 0.97, "Bader_charge_e": -0.57, "Löwdin_charge_e": -0.28, "Br–Ti": {"length_Å": 2.609, "range_Å": [2.57, 2.65], "ICOHP_eV": -2.59, "ICOBI": 0.5}}], "lowest_and_highest_added_atom_over_the_starting_top_Å": [-1.97, 2.29], "mean_distance_to_the_nearest_like_added_atom_Å": {"Br": 3.6}, "the_surface's_atoms": [{"atoms": "6 Ti, bonded to 1 Br of the added atoms", "rise_Å": -0.15, "Bader_charge_e": [2.32, 2.26], "change_of_Löwdin_charge_e": -0.08, "back_bonds_an_atom": {"before": 5.0, "kept": 4.0, "lost_in_the_exchange": 1.0, "new": {"O": 0.3}}, "kept_back_bonds": {"to": "O", "length_Å": [1.898, 1.916], "ICOHP_eV": [-4.87, -4.68], "ICOBI": [0.746, 0.714]}}, {"atoms": "1 Ti, bonded to 2 Br of the added atoms", "rise_Å": 0.59, "Bader_charge_e": [2.25, 2.17], "change_of_Löwdin_charge_e": -0.21, "back_bonds_an_atom": {"before": 4.0, "kept": 2.0, "broken": 1.0, "lost_in_the_exchange": 1.0, "new": {"O": 1.0}}, "kept_back_bonds": {"to": "O", "length_Å": [2.018, 1.805], "ICOHP_eV": [-4.54, -6.21], "ICOBI": [0.74, 1.041]}}, {"atoms": "1 Ti, bonded to 3 Br of the added atoms", "rise_Å": 1.5, "Bader_charge_e": [2.26, 2.1], "change_of_Löwdin_charge_e": -0.25, "back_bonds_an_atom": {"before": 4.0, "kept": 2.0, "lost_in_the_exchange": 2.0}, "kept_back_bonds": {"to": "O", "length_Å": [1.825, 1.815], "ICOHP_eV": [-5.98, -5.88], "ICOBI": [0.994, 0.969]}}], "broken_back_bonds_in_the_cell": 1}, "levels_eV": {"about": "The edges are the highest filled and lowest empty levels on the mesh, from the vacuum over the top face. The whole slab's are often states of its untreated back, so the upper half's take only levels with a third or more of their weight above about the starting slab's middle, and can jump by 1 eV or more as a level crosses that share. They are a thin slab's, which may be surface states, and aren't the bulk's ionisation energy or electron affinity.", "edges": {"r²SCAN+rVV10": {"before": {"whole_slab": [-7.1, -4.71], "upper_half": [-7.31, -4.43]}, "after": {"whole_slab": [-7.56, -5.64], "upper_half": [-7.56, -5.64]}}, "HSE06": {"before": {"whole_slab": [-7.83, -4.29], "upper_half": [-8.03, -4.0]}, "after": {"whole_slab": [-8.07, -5.25], "upper_half": [-8.07, -5.25]}}}, "rise_of_the_vacuum_level_over_the_held_atoms'_potential": {"r²SCAN+rVV10": 0.9, "RPBE": 0.9, "rev-vdW-DF2": 0.76, "HSE06": 0.92}}, "other_structures": {"others_that_r²SCAN+rVV10_relaxed_to_within_0.01_to_0.2_eV_a_cell": 3}, "structure": {"about": "Relaxed in r²SCAN+rVV10, in Cartesian Å, and without its 62 deepest atoms.", "cell": [[11.325, 0.0, 0.0], [0.0, 11.325, 0.0], [0.0, 0.0, 28.0]], "added": ["Br 7.55 3.65 14.14", "Br 4.03 2.55 13.01", "Br 4.80 5.91 12.41", "Br 0.09 4.71 11.79", "Br 11.24 10.50 11.68", "Br 4.03 10.65 11.55", "Br 9.55 2.26 10.01", "Br 1.93 1.69 9.88"], "others": ["Ti 6.37 4.02 12.17", "O 7.50 4.90 11.14", "O 6.33 2.47 11.13", "Ti 4.35 2.21 10.57", "O 7.63 7.70 10.28", "O 7.47 11.06 10.27", "O 0.10 7.56 10.12", "O 4.12 3.86 10.11", "O 3.65 7.49 10.06", "Ti 7.20 1.41 9.74", "Ti 0.04 5.83 9.70", "Ti 7.61 6.02 9.70", "Ti 0.03 9.28 9.67", "Ti 3.76 9.17 9.61", "Ti 3.83 5.69 9.59", "Ti 7.56 9.38 9.53", "O 9.48 5.70 9.28", "O 1.92 5.53 9.28", "O 1.89 9.54 9.25", "O 5.73 5.82 9.22", "O 9.48 9.45 9.22", "O 5.33 1.38 9.20", "O 5.65 9.33 9.20", "O 7.50 1.74 7.94", "O 0.02 5.60 7.73", "O 7.60 5.72 7.71", "O 3.81 5.61 7.71", "O 0.02 9.41 7.68", "O 3.76 9.36 7.66", "O 7.56 9.37 7.65", "O 11.28 1.83 7.51", "O 3.71 1.94 7.34", "Ti 9.53 1.86 7.28", "Ti 1.88 5.60 7.28", "Ti 9.47 5.61 7.28", "Ti 5.75 5.62 7.27", "Ti 5.47 1.83 7.26", "Ti 1.88 9.42 7.25", "Ti 9.49 9.41 7.25", "Ti 5.63 9.40 7.25", "Ti 1.85 1.85 7.23", "O 5.75 3.74 6.90"]}, "run_times": ["r²SCAN+rVV10 relaxation of the starting surface in our DFT code, with other functionals' single points, 2 runs (108 atoms): 575 to 1,186 s each on 16 vCPUs (AMD EPYC, AMD EPYC 9755).", "r²SCAN+rVV10 relaxations of a gas in our DFT code, with other functionals' single points, 5 runs (2 to 5 atoms): 143 to 800 s each on 8 vCPUs (AMD EPYC).", "relaxations with the treatment undone, on the learned potential PET-MAD-S (1.6): 156 s on 16 vCPUs (AMD EPYC 9755).", "HSE06 single points in our DFT code, from r²SCAN+rVV10's states, 2 runs (108 to 112 atoms): 47 to 95 s each on one H100.", "basin hopping on the learned potentials PET-MAD-XS and PET-MAD-S (1.6), 5 runs (112 atoms): 1,598 to 2,880 s each on 16 vCPUs (AMD EPYC, Intel Xeon).", "random changes to structures, with no calculation: 9 s on 4 vCPUs (Intel Xeon).", "relaxations with a learned potential, and not DFT, 4 runs (112 atoms): 2 to 28 s each on one shared H100.", "r²SCAN+rVV10 relaxations of a coverage's candidates in our DFT code, with other functionals' single points (112 atoms): 4,432 s on 16 vCPUs (Intel Xeon 6975P-C).", "r²SCAN+rVV10 relaxations of the surfaces that products leave behind, in our DFT code, with other functionals' single points (107 atoms): 1,220 s on 16 vCPUs (Intel Xeon 6975P-C)."]}